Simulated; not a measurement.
{"formula": "Sr2Rh3CuZn4", "space_group": "P-4m2", "property": "relaxed structure and formation energy", "method": {"name": "r²SCAN", "program": "dft", "known_error": "On alloys and other crystals with few anions or none in our tests, it missed measured formation enthalpies by 0.05 eV per atom and volumes by 1.5% on average. Its competing phases and elements may have used any of our builds. Put on one zero, their energies agreed within 0.13 meV per atom in nine of ten, but about one magnetic run in fifty ended in another state."}, "notes": ["A learned potential took the relaxation's first steps, and DFT finished it. No distortion of lower symmetry was looked for, except any that an order of spins or orbitals brings, so the crystal may be unstable against one.", "The hull is built from a list of measured and predicted phases of these elements, in the same method. Most of those were relaxed by a learned potential and then loosely by DFT, which in a few left the potential's cell as it was.", "In our tests the cohesive energies of 22 transition metals missed by 0.4 eV per atom on average, and a compound carries its elements' errors in proportion.", "The states at the Fermi level are averaged over about 0.1 eV.", "A label such as Rh1 counts that element's sites, in the structure's order.", "The formation energy is relative to fcc Sr (ferromagnetic in r²SCAN, unlike the real metal; the moments lower that metal by about 8 meV per Sr atom), fcc Rh, fcc Cu and hcp Zn.", "Our list of phases has no other structure of this formula, so none was compared."], "values": {"formation_energy_eV_per_atom": -0.336, "energy_above_hull_meV_per_atom": 64, "cohesive_energy_eV_per_atom": 3.31, "band_gap_eV": 0.0, "states_at_fermi_level_per_eV_per_atom": 0.35, "unenhanced_sommerfeld_coefficient_mJ_per_K2_per_mol_of_atoms": 0.83, "density_g_per_cm3": 7.21, "volume_Å3_per_atom": 18.62, "magnetic_order": "none", "dimensions_of_bonding": 3, "is_polar": false, "nearest_neighbours_Å": {"Cu–Zn": 2.5, "Rh–Zn": 2.5, "Sr–Rh": 3.23}, "neighbours": {"Sr": "6 Rh (4 at 3.23 and 2 at 3.36 Å), 8 Zn (4 at 3.26 and 4 at 3.34 Å) and 2 Cu at 3.36 Å", "Rh1": "4 Zn at 2.50 Å, 4 Cu at 2.99 Å and 4 Sr at 3.36 Å [distorted cuboctahedron]", "Rh2": "5 Zn (1 at 2.51 and 4 at 2.52 Å) and 4 Sr at 3.23 Å", "Cu": "4 Zn at 2.50 Å, 4 Rh at 2.99 Å and 4 Sr at 3.36 Å [distorted cuboctahedron]", "Zn1 and Zn2": "4 Rh at 2.52 Å, 4 Zn at 2.99 Å and 4 Sr at 3.34 Å [distorted cuboctahedron]", "Zn3": "3 Rh (2 at 2.50 and 1 at 2.51 Å), 2 Cu at 2.50 Å and 4 Sr at 3.26 Å"}, "lowest_mixture_of_other_formulas": [{"formula": "SrRh2Zn3", "space_group": "Cmcm", "share_of_atoms": 0.75, "formation_energy_eV_per_atom": -0.454, "structure_is_from": "Alexandria"}, {"formula": "SrRhCu4", "space_group": "Cmmm", "share_of_atoms": 0.15, "formation_energy_eV_per_atom": -0.145, "structure_is_from": "our own calculations"}, {"formula": "Sr2RhZn", "space_group": "R3m", "share_of_atoms": 0.1, "formation_energy_eV_per_atom": -0.373, "structure_is_from": "Alexandria"}], "energy_above_that_mixture_meV_per_atom": 64}, "structure": {"cell": {"a": 4.23, "c": 10.408}, "sites": [["Sr", "2g", 0, 0.5, 0.2513], ["Rh", "1a", 0, 0, 0], ["Rh", "2g", 0, 0.5, 0.6314], ["Cu", "1b", 0.5, 0.5, 0], ["Zn", "1c", 0.5, 0.5, 0.5], ["Zn", "1d", 0, 0, 0.5], ["Zn", "2g", 0, 0.5, 0.8728]], "relaxed_in": "r²SCAN", "before_relaxation": {"source": "a calculated one from the Alexandria database", "space_group": "P-4m2", "cell": {"a": 4.263, "c": 10.642}, "sites": [["Sr", "2g", 0, 0.5, 0.253], ["Rh", "1a", 0, 0, 0], ["Rh", "2g", 0, 0.5, 0.6327], ["Cu", "1b", 0.5, 0.5, 0], ["Zn", "1c", 0.5, 0.5, 0.5], ["Zn", "1d", 0, 0, 0.5], ["Zn", "2g", 0, 0.5, 0.8709]]}}, "notes_on_the_results": {"notes": ["No lower state came from starting with parallel spins."]}, "run_times": {"relaxation_and_ground_state": ["The learned potential PET-MAD, first guess at the structure, which DFT may not use (10 atoms): 11 s on 4 vCPUs (Intel Xeon).", "r²SCAN single point, 5 runs (10 atoms): from 9 s (196 k-points, light settings) to 20 s (486 k-points) on 4 vCPUs (AMD EPYC), summing to 76 s.", "r²SCAN relaxation (10 atoms, 196 k-points, 5 steps): 32 s on 4 vCPUs (AMD EPYC).", "r²SCAN relaxation (10 atoms, 486 k-points, 5 steps): 17 s on 16 vCPUs (AMD EPYC).", "r²SCAN single point with band energies (10 atoms, 256 k-points, bands at 126 k-points): 15 s on 16 vCPUs (AMD EPYC).", "Together these used 16 vCPU-minutes."]}}